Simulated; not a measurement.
{"step": "SiF3N(CH3)2* → N(CH3)2* + SiF3*", "face": "Ti₅Si₃(0001)", "about": "Part of a network of reactions for the thermal atomic layer deposition of Ti5Si3 on itself. The slab was cut from the crystal at rev-vdW-DF2's lattice (a = 7.444, c = 5.105 Å), and is 7.7 Å thick, with its lowest 53% of atoms held and Si and Ti outermost. In rev-vdW-DF2 it had the lowest surface energy of 13 endings of 3 low-index faces that aren't polar, each in its smallest cell, at chemical potentials midway between those of the film's equilibria with its two neighbouring solids. It's a magnet in rev-vdW-DF2, with up to 0.3 μB on an atom, and the learned potentials that proposed its structures take no spin. In rev-vdW-DF2's tests of this slab with Cl, CO and an adatom, a finer k-mesh than the energies' moved an energy of adsorption by up to 0.005 eV (0.2%), and more held layers by 0.08 eV (3.8%), where the percentages are of those energies' mean size. The moments lie in the slab's held underside, and the calculated crystal has none. They vary by a few μB a cell with the method and the k-mesh, at little cost in energy. r²SCAN+rVV10 would make the clean slab a stronger magnet, and 10 meV an atom lower than without spin, but that state isn't used.", "method": "Plane-wave PAW DFT in our DFT code. rev-vdW-DF2 made the structures and vibrations, from starts that learned potentials proposed, and r²SCAN+rVV10, optB88-vdW and RPBE are single points on those structures. optB88-vdW is close kin to rev-vdW-DF2, so their agreement shows little, and RPBE has no dispersion, so it binds large fragments too weakly. A star marks what is adsorbed. Each fragment is alone in its cell on a clean face, where a film that grows is crowded and rough. Energies are electronic, with no zero-point energy unless they say so. The slab is Ti54Si36, with its lowest 48 atoms held, in a cell of 1.44 nm² by 25 Å, with a dipole correction. Its k-mesh is 2×2 shifted for structures and 3×3 shifted for energies, which are extrapolated from a Gaussian smearing of 0.2 eV. Each energy had a search for lower electronic states. rev-vdW-DF2's also tested for a magnet, and the other methods have spin only where it found one. Wavenumbers are with the slab held still, so by the reduced mass the stretch of a bond to one of its atoms is too low, by up to about half where that atom is much the lighter. Reactants and products are each at their lowest found, and apart, from runs that aren't among those timed here. For a metal complex that any cycle doses, a whole silane, H2, O2, O3 and N2O, that is only among the forms in which it lands from the gas. Free molecules and solids were relaxed in rev-vdW-DF2 too, in cells and meshes of their own, and each method has one cutoff for them and the slab. Atoms count as bonded within 1.22 times the sum of their covalent radii plus 0.1 Å, and hollows of different stacking aren't told apart.", "search": "The learned potential PET-MAD began 18 scans and 40 guesses with the bonds half made, and refined the lowest, which it also tried at 24 other places. Another learned potential climbed from 32 copies of the lowest tops. DFT tried 1 of the lowest paths, and a lower one may exist. Moves between sites and conformers are taken to be faster than the step. One calculator jumped between all these structures, which is the likely cause of any warning on its trajectory's energy.", "known_errors": ["Against 15 barriers of small molecules on Ru, Rh, Ir and NiAl, derived from measurements (three are those of functionals that match molecular beams, one of them RPBE), the mean absolute error was 0.41 eV (46% of the mean size) in rev-vdW-DF2, 0.50 (55%) in r²SCAN+rVV10, 0.35 (39%) in optB88-vdW and 0.16 (18%) in RPBE. On average rev-vdW-DF2 put the 7 from the gas 0.56 eV (77%) too low, the 5 splittings on the surface 0.29 eV (31%) too low and the 3 recombinations 0.28 eV (22%) too high. In rev-vdW-DF2, 29 differences between them of over 0.2 eV (0.87 on average) were 58% off, and 86% had the right sign. So rev-vdW-DF2 missed our pass mark (0.2 eV and 25%, with differences under 50% off and 85% right in sign). RPBE met it. Trends between faces are barely tested. No measured case had a halogen, a precursor or a large ligand, or was on Mo or a silicide.", "A random 162 steps were searched again on PET-MAD alone, about three times as hard and from another seed. In rev-vdW-DF2 its top was over 0.1 eV lower (about 14% of a typical barrier) in 24, and that much higher in 11. Only 10 of the lower ones were converged saddles that lead to the products, and those were at most 0.5 eV lower.", "As a test of the program alone, VASP made r²SCAN+rVV10 single points on the same structures for 1099 steps of smaller fragments without spin. Its barriers differed from our DFT code's by a mean 0.004 eV (0.6% of their mean size), and by at most 0.03."], "outcome": "The top is a saddle that was converged on DFT's forces, with a negative curvature along its mode. DFT relaxations from its two sides gave the structures before and after it. Those could stop at 0.05 eV/Å, so either may be a shelf and no true minimum. The N–Si distance is already 2.66 Å in the minimum before this saddle, which is past what counts as a bond. DFT also followed that first stretch, and its top lies 0.10 eV lower in rev-vdW-DF2.", "top_above_the_reactants_eV": {"rev-vdW-DF2": 0.53, "r²SCAN+rVV10": 0.68, "optB88-vdW": 0.53, "RPBE": 0.52, "range": "0.16 eV, 28% of their mean size (0.15 eV without RPBE)"}, "top_above_the_free_molecule_eV": {"rev-vdW-DF2": -1.57, "r²SCAN+rVV10": -1.6, "optB88-vdW": -1.59, "RPBE": -0.16, "range": "1.44 eV, 117% of their mean size (0.03 eV without RPBE)", "signs": "agree"}, "reaction_energy_eV": {"rev-vdW-DF2": -0.64, "r²SCAN+rVV10": -0.61, "optB88-vdW": -0.54, "RPBE": -0.47, "range": "0.17 eV, 30% of their mean size (0.10 eV without RPBE)", "signs": "agree"}, "rates": {"about": "By transition-state theory, at kT/h over the highest in free energy of the top and the two sides, with no tunnelling, diffusion or count of equivalent paths. Where two fragments meet, a constant is per site, and is to be multiplied by both coverages. The adsorbate's atoms vibrate harmonically on a rigid slab, with imaginary modes and those under 50 cm⁻¹ raised to that, which understates the entropy of what is loosely bound.", "°C": [200, 300, 400], "forward": {"rev-vdW-DF2_zero_point_change_to_the_top_eV": -0.05, "rev-vdW-DF2_prefactor_over_the_top_at_300_°C_per_s": "1.4e+13", "log10_rate_constant_per_s": {"rev-vdW-DF2": [8.0, 8.9, 9.6], "r²SCAN+rVV10": [6.4, 7.6, 8.5], "optB88-vdW": [8.0, 9.0, 9.6], "RPBE": [8.1, 9.0, 9.7], "range": [1.7, 1.4, 1.2], "range_without_RPBE": [1.6, 1.4, 1.1]}}, "backward": {"rev-vdW-DF2_zero_point_change_to_the_top_eV": 0.02, "rev-vdW-DF2_prefactor_over_the_top_at_300_°C_per_s": "6.2e+12", "log10_rate_constant_per_s": {"rev-vdW-DF2": [0.0, 2.3, 3.9], "r²SCAN+rVV10": [-1.2, 1.3, 3.0], "optB88-vdW": [1.1, 3.2, 4.6], "RPBE": [2.0, 3.9, 5.2], "range": [3.2, 2.6, 2.2], "range_without_RPBE": [2.3, 1.9, 1.6]}}, "from_the_gas": {"about": "Of an ideal gas that is trapped at every collision, and then either leaves or takes this step, on 15 sites a nm².", "collisions_per_site_and_s_at_10_Pa": [7100.0, 6500.0, 6000.0], "log10_chance_per_collision": {"rev-vdW-DF2": [0.0, 0.0, 0.0], "r²SCAN+rVV10": [0.0, 0.0, 0.0], "optB88-vdW": [0.0, 0.0, 0.0], "RPBE": [-4.2, -4.3, -4.4], "range": [4.2, 4.3, 4.4], "range_without_RPBE": [0.0, 0.0, 0.0]}}}, "in_rev-vdW-DF2": {"apart": {"SiF3N(CH3)2*": "N to 1 Ti; Si to 3 Ti; F to 1 Ti (×2)", "N(CH3)2*": "C to 1 Ti (×2); H to 1 Ti (×2); N to 3 Ti", "SiF3*": "Si to 3 Ti; F to 1 Ti (×2)"}, "along_the_path": {"before": {"eV_against_the_top_on_the_structures_mesh": -0.11, "parting_N5–Si10_Å": 2.66, "bonded": "N to 1 Ti; Si to 3 Ti; F to 1 Ti (×2)"}, "top": {"eV_against_the_top_on_the_structures_mesh": 0.0, "parting_N5–Si10_Å": 3.08, "bonded": "N to 1 Si and 1 Ti; Si to 3 Ti; F to 1 Ti (×2)"}, "after": {"eV_against_the_top_on_the_structures_mesh": -0.15, "parting_N5–Si10_Å": 3.3, "bonded": "N to 1 Si and 1 Ti; Si to 3 Ti; F to 1 Ti (×2)"}}, "at_the_top": {"bonds_to_the_slab_Å": {"N5–Ti(s)": [2.04], "N5–Si(s)": [2.3], "Si10–Ti(s)": [2.65, 2.74, 2.74], "F11–Ti(s)": [2.22], "F12–Ti(s)": [2.22]}, "own_bonds_Å": {"C1–N5": 1.47, "N5–C6": 1.47, "Si10–F11": 1.7, "Si10–F12": 1.7, "Si10–F13": 1.61}, "bader_charge_e": -1.29, "bader_charges_e": {"C1": 0.29, "N5": -1.13, "C6": 0.29, "Si10": 1.73, "F11": -0.86, "F12": -0.86, "F13": -0.85}, "work_function_eV": {"clean": 4.54, "with_it": 4.58}, "d_band_centre_of_the_bonded_atoms_when_clean_eV": 0.95, "moment_of_the_cell_μB": {"clean": 2.07, "with_it": 0.74}, "largest_move_of_a_slab_atom_Å": 0.32, "wavenumbers_cm-1": "74i 84 106 109 129 149 164 173 193 205 210 228 250 271 325 328 417 498 609 649 827 896 998 1054 1094 1100 1199 1372 1395 1414 1425 1433 1444 2890 2891 2964 2964 3034 3035", "structure_Å": "C1 0.00 0.00 2.63; H2 -0.93 0.49 2.98; H3 0.57 0.73 2.04; H4 0.59 -0.30 3.51; N5 -0.32 -1.19 1.82; C6 -1.19 -2.06 2.63; H7 -0.63 -2.43 3.50; H8 -2.07 -1.50 2.99; H9 -1.54 -2.92 2.04; Si10 2.34 -2.73 1.90; F11 3.91 -2.11 2.09; F12 2.59 -4.39 2.09; F13 1.82 -2.42 3.39; Ti(s) 0.65 -1.75 0.11; Si(s) -1.63 -0.43 0.08; Ti(s) 2.33 -4.60 -0.10; Ti(s) 3.96 -1.78 -0.10"}}, "doubts": ["Some of these results are doubtful; see the notes after them."], "notes_on_the_results": {"doubts": ["SiF3N(CH3)2* has no spin in r²SCAN+rVV10, which would make the slab a stronger magnet. Its energy includes rev-vdW-DF2's change with spin less the clean slab's, of -0.01 eV.", "SiF3N(CH3)2* had the program's warning on its electronic state: unconfirmed state.", "N(CH3)2* has no spin in r²SCAN+rVV10, which would make the slab a stronger magnet. Its energy includes rev-vdW-DF2's change with spin less the clean slab's, of -0.04 eV.", "N(CH3)2* had the program's warning on its electronic state: unconfirmed state.", "SiF3* has no spin in r²SCAN+rVV10, which would make the slab a stronger magnet. Its energy includes rev-vdW-DF2's change with spin less the clean slab's, of -0.02 eV.", "SiF3* had the program's warning on its electronic state: unconfirmed state.", "The top has no spin in r²SCAN+rVV10, which would make the slab a stronger magnet. Its energy includes rev-vdW-DF2's change with spin less the clean slab's, of -0.01 eV.", "The top had the program's warning on its electronic state: unconfirmed state."]}, "run_times": ["a search for a fragment's poses with the learned potential PET-MAD (103 atoms): 1,828 s on 16 vCPUs (AMD EPYC).", "a search for a step's saddles with the learned potential PET-MAD (103 atoms): 1,641 s on 16 vCPUs (Intel Xeon).", "rev-vdW-DF2 search for a saddle and its ends in our DFT code, with the learned potential PET-MAD choosing the steps, 2 runs (103 atoms): 3,425 to 6,292 s each on 16 vCPUs (Intel Xeon).", "rev-vdW-DF2 relaxation of a slab in our DFT code (90 atoms): 360 s on 16 vCPUs (AMD EPYC).", "rev-vdW-DF2 single point on a slab in our DFT code, with a search for lower electronic states, 4 runs (90 to 103 atoms): 38 to 9,352 s each on 16 vCPUs (AMD EPYC, Intel Xeon).", "r²SCAN+rVV10 single point on a slab in our DFT code, with a search for lower electronic states, 2 runs (90 to 103 atoms): 275 to 334 s each on 16 vCPUs (AMD EPYC, Intel Xeon).", "optB88-vdW single point on a slab in our DFT code, with a search for lower electronic states (90 atoms): 889 s on 16 vCPUs (AMD EPYC).", "RPBE single point on a slab in our DFT code, with a search for lower electronic states (90 atoms): 1,175 s on 16 vCPUs (AMD EPYC).", "searches for saddles and their ends with a learned potential, and not DFT (103 atoms): 21 s on one shared H100.", "rev-vdW-DF2 single point on a slab in our DFT code, with a search for lower electronic states (103 atoms): 2,085 s on 32 vCPUs (Intel Xeon).", "optB88-vdW single point on a slab in our DFT code, with a search for lower electronic states (103 atoms): 1,292 s on 32 vCPUs (Intel Xeon).", "RPBE single point on a slab in our DFT code, with a search for lower electronic states (103 atoms): 693 s on 32 vCPUs (Intel Xeon).", "rev-vdW-DF2 force constants of an adsorbate by finite differences in our DFT code, 3 runs (103 atoms): 1,836 to 3,927 s each on 16 vCPUs (Intel Xeon)."]}